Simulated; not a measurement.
{"formula": "YZr2Fe", "space_group": "Immm", "property": "relaxed structure and formation energy", "method": {"name": "r²SCAN", "program": "dft", "known_error": "On magnetic metals in our tests, it missed measured formation enthalpies by 0.08 eV per atom and volumes by 2% on average. Its competing phases and elements may have used any of our builds. Put on one zero, their energies agreed within 0.13 meV per atom in nine of ten, but about one magnetic run in fifty ended in another state."}, "notes": ["A learned potential took the relaxation's first steps, and DFT finished it. No distortion of lower symmetry was looked for, except any that an order of spins or orbitals brings, so the crystal may be unstable against one.", "The hull is built from a list of measured and predicted phases of these elements, in the same method. Most of those were relaxed by a learned potential and then loosely by DFT, which in a few left the potential's cell as it was.", "In our tests the cohesive energies of 22 transition metals missed by 0.4 eV per atom on average, and a compound carries its elements' errors in proportion.", "The states at the Fermi level are averaged over about 0.1 eV.", "The formation energy is relative to hcp Y (ferromagnetic in r²SCAN, unlike the real metal; the moments lower that metal by about 40 meV per Y atom), ω-Zr (lower in r²SCAN than its usual form) and ferromagnetic bcc Fe.", "Our list of phases has no other structure of this formula, so none was compared.", "r²SCAN puts the magnetic metals Cr, Fe and Co too low in energy beside many of their compounds, so one that has been made can seem unstable, most of all where that element is among its competing phases. In our tests, the formation energies of CoSb, Co₂P, Zr₂Co, HfCo₂, FeGe, FeSi and Cr₃Si lay about 0.1 to 0.2 eV per atom above measured ones, but those of Pt's alloys with Cr or Fe (CrPt₃, FePt, FePt₃ and Fe₃Pt) lay about as far below.", "r²SCAN can give a metal moments that are too large, or that the real one lacks, and can choose the wrong order."], "values": {"formation_energy_eV_per_atom": 0.091, "energy_above_hull_meV_per_atom": 165, "cohesive_energy_eV_per_atom": 4.95, "band_gap_eV": 0.0, "states_at_fermi_level_per_eV_per_atom": 0.76, "unenhanced_sommerfeld_coefficient_mJ_per_K2_per_mol_of_atoms": 1.78, "density_g_per_cm3": 6.23, "volume_Å3_per_atom": 21.81, "magnetic_order": "antiferromagnetic", "kind_of_order_is_decided_in_this_method": true, "net_moment_μB_per_formula_unit": 0.0, "dimensions_of_bonding": 3, "is_polar": false, "nearest_neighbours_Å": {"Zr–Fe": 2.66, "Y–Fe": 3.05}, "neighbours": {"Y": "4 Fe at 3.05 Å, 8 Zr (4 at 3.29 and 4 at 3.47 Å) and 2 Y at 3.35 Å", "Zr": "2 Fe at 2.66 Å (78° apart), 6 Zr (4 at 3.20 and 2 at 3.35 Å) and 4 Y (2 at 3.29 and 2 at 3.47 Å)", "Fe": "4 Zr at 2.66 Å and 4 Y at 3.05 Å"}, "shortest_distances_of_other_pairs_Å": {"Fe–Fe": 3.35}, "lowest_mixture_of_other_formulas": [{"formula": "ZrFe2", "space_group": "Fd-3m", "share_of_atoms": 0.375, "formation_energy_eV_per_atom": -0.199, "structure_is_from": "the Materials Project"}, {"formula": "Zr", "share_of_atoms": 0.375}, {"formula": "Y", "share_of_atoms": 0.25}], "energy_above_that_mixture_meV_per_atom": 165}, "structure": {"cell": {"a": 3.348, "b": 5.099, "c": 10.22}, "sites": [["Y", "2a", 0, 0, 0], ["Zr", "4j", 0.5, 0, 0.2973], ["Fe", "2c", 0.5, 0.5, 0]], "relaxed_in": "r²SCAN", "before_relaxation": {"source": "a calculated one from the Alexandria database", "space_group": "Immm", "cell": {"a": 3.318, "b": 5.109, "c": 10.126}, "sites": [["Y", "2a", 0, 0, 0], ["Zr", "4j", 0.5, 0, 0.2993], ["Fe", "2c", 0.5, 0.5, 0]]}}, "run_times": {"relaxation_and_ground_state": ["The learned potential PET-OMat, first guess at the structure, which DFT may not use (4 atoms): 10 s on 4 vCPUs (AMD EPYC).", "r²SCAN single point, 11 runs: from 8 s (4 atoms, 432 k-points, light settings) to 22 s (8 atoms, 216 k-points, spin-polarised, light settings) on 4 vCPUs (Intel Xeon), summing to 2.3 min.", "r²SCAN single point, 11 runs (spin-polarised): from 8 s (8 atoms, 216 k-points, light settings) to 49 s (16 atoms, 144 k-points, light settings) on 16 vCPUs, summing to 3.6 min.", "r²SCAN relaxation, 7 runs (spin-polarised): from 12 s (4 atoms, 432 k-points, 7 steps) to 40 s (4 atoms, 2,560 k-points, 4 steps) on 16 vCPUs, summing to 2.7 min.", "r²SCAN single point (4 atoms, 432 k-points, spin-polarised, light settings): 32 s on 4 vCPUs (Intel Xeon).", "r²SCAN single point with band energies (8 atoms, 512 k-points, bands at 246 k-points, spin-polarised): 38 s on 16 vCPUs (Intel Xeon).", "Together these used 2.1 vCPU-hours."]}}